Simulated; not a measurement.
{"formula": "Pt2InS3", "space_group": "P-3m1", "property": "Bader charges", "method": {"name": "r²SCAN, with Bader's analysis of the density", "program": "our DFT code", "known_error": "In our tests on over 100 crystals, our DFT code's and VASP's mean charges of an element differed by 0.01 e in the median, and by about 0.3 e at most, in perchlorates, where our DFT code's match a calculation with all the electrons."}, "notes": ["Sites are numbered by element in the order of the structure's list, and are given only where an element's atoms differ by 0.05 e or more.", "A Bader charge is not an oxidation state: in a salt it's usually smaller, and in an alloy it also counts how the atoms share the space.", "Our own script averages the atoms' charges, and gives any maximum of the density on a bond between two like atoms of a non-metal or metalloid to those atoms.", "Electrons between the atoms, as in an electride, count as an atom's unless the density has a maximum there.", "The values leave out spin–orbit coupling."], "values": {"mean_charges_e": {"Pt": 0.17, "In": 0.91, "S": -0.42}, "charges_of_unlike_sites_e": {"Pt1": 0.42, "Pt2": 0.09}, "mean_basin_volumes_Å3": {"Pt": 18.5, "In": 19.9, "S": 20.0}}, "structure": {"cell": {"a": 7.231, "c": 5.167}, "sites": [["Pt", "1a", 0, 0, 0], ["Pt", "3e", 0.5, 0, 0], ["In", "2d", "1/3", "2/3", 0.377], ["S", "6i", 0.1727, 0.8273, 0.7728]], "relaxed_in": "r²SCAN", "starting_structure": "a calculated one, made by putting other elements into a structure from the Materials Project or the Crystallography Open Database and relaxing it with the learned potential PET-OMat"}, "ground_state": {"method": "r²SCAN", "program": "our DFT code", "energy_above_hull_meV_per_atom": 95, "magnetic_order": "none"}, "repeats": [{"of": "Bader's analysis", "report": ["The program critic2 divided VASP's r²SCAN density of our DFT code's structure among the atoms by Bader's method.", "Bader charges, in e, as each element's mean: Pt +0.16, In +0.91 and S −0.41.", "Where an element's atoms differ, their charges by site are: Pt1 +0.41 and Pt2 +0.08."]}], "run_times": {"this_property": ["Our DFT code, r²SCAN single point with Bader charges (12 atoms, 480 k-points): 29 s on 4 vCPUs (AMD EPYC)."]}}